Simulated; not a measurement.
{"formula": "SrNi2As2", "space_group": "I4/mmm", "property": "pair of antisites", "of": {"defect": "As and Ni on each other's sites", "charge": 0}, "method": {"name": "r²SCAN supercell, relaxed in a fixed cell", "program": "dft", "known_error": "It wasn't checked against measurement; in our tests larger cells changed it by up to 0.52 eV, and may change it by more where the two atoms aren't neighbours or leave their sites."}, "notes": ["Two nearby atoms of unlike elements, from among As, Ni and Sr, were exchanged in a supercell of 60 atoms that repeats every 11.0 Å, and all atoms were relaxed in the fixed cell."], "values": {"energy_to_exchange_two_nearby_atoms_eV": 3.57}, "structure": {"cell": {"a": 4.082, "c": 10.959}, "sites": [["Sr", "2a", 0, 0, 0], ["Ni", "4d", 0, 0.5, 0.25], ["As", "4e", 0, 0, 0.3543]], "relaxed_in": "r²SCAN", "starting_structure": "a calculated one from the Materials Project"}, "ground_state": {"method": "r²SCAN", "program": "dft", "energy_above_hull_meV_per_atom": 0, "magnetic_order": "none"}, "notes_on_the_results": {"notes": ["The cheapest pair that stays exchanged is As–Ni (4.79 Å), whose exchange takes 3.57 eV.", "The mean distance to the atoms that were nearest to each site goes from 2.34 to 2.42 Å with Ni on As's site (4 Ni) and from 2.34 to 2.61 Å with As on Ni's site (4 As). The distances that shorten by 0.4 Å or more, to under 3.6 Å, are 1 As–Ni from 3.19 to 2.21 Å and 2 As–Ni from 2.89 to 2.40 Å. One As atom moves by 0.7 Å.", "A learned potential (PET-OMat) gave DFT its first guesses, and found no other low minimum by pushing the atoms around this pair, leaving aside any in which it goes back. Also relaxed: Ni–Sr (5.32 Å), 0.09 eV higher; As–Ni (4.70 Å) from its first guess, 0.17 eV higher; As–Ni (4.70 Å) from a pushed guess, 0.20 eV higher; As–Sr (3.30 Å), 0.60 eV higher. Part of that comparison is only on the relaxation's coarser k-points. As–Ni (2.34 Å) and Ni–Sr (3.42 Å) don't count, since on relaxing one of the two atoms goes back to its own site. But the exchange of As–Ni (2.34 Å) then leaves another defect, with an atom of Ni 2.8 Å from the nearest Ni site. That takes only about 1.8 eV, on the relaxation's k-points and with no further check, so the crystal may disorder more easily than its swap suggests."]}, "run_times": {"this_property": ["The learned potential PET-OMat, relaxations of a supercell with an antisite pair, 2 runs (60 atoms, 3 defect positions): 85 to 89 s each on 16 vCPUs (AMD EPYC).", "r²SCAN relaxation in a fixed cell, 9 runs (60 atoms, 16 k-points): from 80 s (7 steps) to 3.9 min (20 steps) on 16 vCPUs (AMD EPYC), summing to 20 min.", "r²SCAN single point, 18 runs (60 atoms): from 86 s (16 k-points, spin-polarised) to 6.1 min (144 k-points) on 16 vCPUs (AMD EPYC), summing to 53 min.", "r²SCAN single point, 2 runs (5 atoms): 9 s (192 k-points) and 16 s (1,728 k-points) on 4 vCPUs (AMD EPYC).", "Together these used 20 vCPU-hours.", "Its runs, timed or not, include those on the perfect crystal."]}}